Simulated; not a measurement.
{"material": "I4/mcm Ta₅Ge₃(110) on Pnma NiGe(001)", "family": "joints between two conductors", "design": {"substrate": "NiGe", "film": "Ta5Ge3", "fit": 1}, "method": "One abrupt interface between two stoichiometric slabs in vacuum, at 0 K, with the film strained to the substrate. Indices are on the axes of each space group's standard setting. Each crystal was relaxed beforehand in r²SCAN+rVV10 in VASP. The learned potential PET-MAD ranked its faces and endings, and with D3 chose the arrangement, and but for magnetic metals and some other magnets set the film's thinning and inner displacements and each slab's far face, which DFT holds as they are. r²SCAN+rVV10 in our DFT code (PAW, 480 eV, dipole correction) relaxed up to 6 Å on each side of the interface, and the same atoms of each slab alone, for up to three pairs of endings. The values are those of the pair with the highest work of separation less the cost of its two cuts, which is the potential's less what the bare slabs gain in DFT.", "check_against_measurements": {"summary": "The works were compared with published values for 30 pairs. The 6 pairs of solid elements, whose values rest on estimated surface energies, were 0.27 J/m² off (root mean square), but the 24 of a metal on a carbide, nitride or boride, mostly measured as liquid drops and then raised by 28% (the median by which the solid metals' calculated surface energies exceed their liquids' measured surface tensions), were 1.3 J/m² too high on average, and their differences hardly beat predicting none (1.15 against 1.26 J/m²). The work functions of 41 faces, nearly all of elements, were 0.31 eV off, and 0.11 eV too low on average. Works between other compounds, and the distance, are unchecked. About a fifth of the library was added after this comparison: most of its magnets, ordered alloys and semimetals, every crystal of over 24 atoms, and those with Pr, Nd or a noble gas.", "properties": {"work of separation": {"bar": "missed, with an error in a change of 1.18 J/m², against a bar of 0.45 and 1.44 for predicting no change", "least_change_taken_as_resolved": "1.45 J/m²"}, "contact potential": {"bar": "missed, with an error in a change of 0.41 eV, against a bar of 0.30 and 0.82 for predicting no change", "least_change_taken_as_resolved": "0.45 eV"}}}, "warnings": ["Nothing tests how far the two crystals would react in time, or whether this interface could be grown. Other faces, endings or oxygen contents can give very different values."], "caution": "Some of these results are doubtful; see the notes after them.", "substrate": {"formula": "NiGe", "space_group": "Pnma", "lattice_lengths_A": [5.315, 3.426, 5.777], "face": "(001)", "cells_in_the_ending": 1, "outer_planes_before_relaxing": "Ge, Ni at 0.6 Å, Ni at 1.3 Å, Ge at 1.9 Å", "on_the_relaxed_bare_face": "each element's outermost atom lies at a depth of 0.0 Å for Ge and 0.8 Å for Ni", "bare_work_function_eV": 4.57}, "film": {"formula": "Ta5Ge3", "space_group": "I4/mcm", "lattice_lengths_A": [10.078, 10.078, 5.142], "face": "(110)", "cells_in_the_ending": 1, "outer_planes_before_relaxing": "Ta₂Ge, Ta₂ at 1.1 Å, Ta₂Ge₂ at 2.5 Å", "on_the_relaxed_bare_face": "each element's outermost atom lies at a depth of 0.0 Å for Ge and 0.2 Å for Ta", "note": "The lattice lengths are the unstrained crystal's, and the bare levels the strained film's.", "bare_work_function_eV": 4.07}, "fit": "2 cells of Ta₅Ge₃(110) on 4 of NiGe(001), with [001] along [100], in 72.8 Å² and 128 atoms; the film is strained by +3.4% and −3.9% in the plane and +0.8% along its normal", "values": {"work_of_separation_J_per_m2": 3.38, "shortest_distance_across_A": 2.37, "contact_potential_eV": -0.5}, "standard_errors": {}, "definitions": {"work_of_separation_J_per_m2": "The energy to part the interface into two relaxed slabs, with the film still strained.", "shortest_distance_across_A": "The shortest distance between an atom of the substrate and one of the film.", "contact_potential_eV": "The film's work function less the substrate's, on the bare faces that join."}, "search": ["the learned potential PET-MAD, with D3's dispersion, relaxed 30 placings of 3 pairs of endings, and has a work of separation of 3.66 J/m² for this one", "NiGe ends, before relaxing and in one cell of its face, in Ge, Ni at 0.6 Å, Ni at 1.3 Å, Ge at 1.9 Å", "Ta₅Ge₃ ends, before relaxing and in one cell of its face, in Ta₂Ge, Ta₂ at 1.1 Å, Ta₂Ge₂ at 2.5 Å"], "other_endings": ["in the same DFT with Ta₅Ge₃ ending in Ge, Ta₂Ge at 1.1 Å, Ta₂ at 2.1 Å (the cut goes through a plane of Ge₂, and leaves it partly filled, with Ge), which ranks 0.10 J/m² behind: contact potential +0.25 eV and work of separation 3.22 J/m², with a bare work function of 4.82 eV for Ta₅Ge₃ and Ge–Ni nearest across (its joined cell's furthest atom, of Ge, moved 2.45 Å; less sure, for a rearranged joined cell)", "in the same DFT with Ta₅Ge₃ ending in Ge₂, Ta₂Ge at 1.1 Å, Ta₂ at 2.1 Å, which ranks 1.50 J/m² behind: contact potential +0.39 eV and work of separation 1.88 J/m², with a bare work function of 4.96 eV for Ta₅Ge₃ and Ge–Ni nearest across (its joined cell's furthest atom, of Ge, moved 0.44 Å)"], "bonding": "shortest distance across 2.37 Å (Ge–Ni, the film's atom first); contacts within 1.17 times their covalent radii and 0.7 Å of both atoms' shortest: Ge–Ni 1.4 per nm² at 2.37 Å, Ta–Ni 17.8 per nm² at 2.50–3.00 Å, Ge–Ge 2.7 per nm² at 2.51–2.64 Å, Ta–Ge 16.5 per nm² at 2.61–3.21 Å", "structure": {"cell_A": [[0.0, 5.315, 0.0], [-13.703, 0.0, 0.0], [0.0, 0.0, 38.4]], "symbols": "Ge Ni Ni Ge Ge Ni Ni Ge Ge Ni Ni Ge Ge Ni Ni Ge Ge Ni Ni Ge Ge Ni Ni Ge Ge Ni Ni Ge Ge Ni Ni Ge Ge Ni Ni Ge Ge Ni Ni Ge Ge Ni Ni Ge Ge Ni Ni Ge Ge Ni Ni Ge Ge Ni Ni Ge Ge Ni Ni Ge Ge Ni Ni Ge Ge Ge Ta Ta Ge Ta Ta Ta Ta Ge Ge Ta Ta Ge Ta Ta Ge Ge Ta Ta Ge Ta Ta Ta Ta Ge Ge Ta Ta Ge Ta Ta Ge Ge Ta Ta Ge Ta Ta Ta Ta Ge Ge Ta Ta Ge Ta Ta Ge Ge Ta Ta Ge Ta Ta Ta Ta Ge Ge Ta Ta Ge Ta Ta", "substrate_atoms": 64, "positions_from_the_learned_potential_A": [[-9.42, 1.62, 6.64], [-7.71, 0.12, 7.19], [-7.7, 2.71, 7.76], [-9.42, 4.29, 8.29], [-7.7, 1.05, 9.39], [-9.42, 2.65, 9.96], [-9.42, 5.28, 10.61], [-7.71, 3.68, 11.25], [-9.51, 1.63, 12.22], [-7.76, 0.05, 12.81], [-7.76, 2.67, 13.44], [-9.44, 4.25, 14.0], [-7.79, 0.95, 15.01], [-9.39, 2.68, 15.71], [-8.16, 1.09, 17.3], [-7.65, 3.47, 17.14], [-5.99, 1.62, 6.64], [-4.28, 0.12, 7.19], [-4.28, 2.71, 7.76], [-5.99, 4.29, 8.29], [-4.28, 1.05, 9.39], [-5.99, 2.65, 9.96], [-5.99, 5.28, 10.61], [-4.28, 3.68, 11.25], [-5.97, 1.63, 12.25], [-4.27, 0.03, 12.86], [-4.21, 2.64, 13.5], [-6.01, 4.24, 13.98], [-4.13, 1.0, 15.29], [-6.11, 2.53, 15.5], [-6.0, 5.22, 16.19], [-4.32, 3.6, 16.56], [-2.56, 1.62, 6.64], [-0.85, 0.12, 7.19], [-0.85, 2.71, 7.76], [-2.57, 4.29, 8.29], [-0.85, 1.05, 9.39], [-2.57, 2.65, 9.96], [-2.57, 5.28, 10.61], [-0.86, 3.68, 11.25], [-2.49, 1.59, 12.27], [-0.72, 0.0, 12.89], [-0.82, 2.68, 13.49], [-2.51, 4.33, 14.01], [-0.28, 1.76, 15.57], [-2.49, 2.64, 15.53], [-1.57, 1.24, 17.44], [-1.49, 3.99, 17.18], [-12.84, 1.62, 6.64], [-11.13, 0.12, 7.19], [-11.13, 2.71, 7.76], [-12.84, 4.29, 8.29], [-11.13, 1.05, 9.39], [-12.85, 2.65, 9.96], [-12.84, 5.28, 10.61], [-11.13, 3.68, 11.25], [-12.84, 1.66, 12.23], [-11.24, 0.02, 12.96], [-11.16, 2.7, 13.56], [-12.91, 4.27, 14.43], [-11.19, 1.01, 15.24], [-11.89, 2.99, 16.21], [-13.14, 5.19, 16.65], [-9.96, 4.78, 16.76], [-8.35, 3.85, 31.76], [-8.35, 1.19, 31.76], [-3.51, 2.52, 30.61], [-6.34, 2.52, 30.61], [-4.92, 5.18, 30.57], [-7.33, 5.18, 29.56], [-2.52, 5.18, 29.56], [-4.92, 3.87, 28.11], [-4.92, 1.18, 28.12], [-2.63, 2.53, 28.13], [-7.22, 2.53, 28.13], [-2.5, 5.19, 26.65], [-7.35, 5.19, 26.65], [-4.92, 5.19, 25.72], [-6.31, 2.53, 25.63], [-3.54, 2.53, 25.63], [-8.35, 1.2, 24.53], [-8.35, 3.86, 24.54], [-3.52, 5.2, 23.45], [-6.3, 5.19, 23.5], [-4.91, 2.57, 23.38], [-7.35, 2.52, 22.46], [-2.49, 2.54, 22.41], [-4.92, 1.2, 21.05], [-4.91, 3.84, 20.98], [-2.63, 5.22, 20.94], [-7.23, 5.16, 21.06], [-2.47, 2.63, 19.46], [-7.37, 2.5, 19.59], [-4.97, 2.35, 18.63], [-6.32, 5.19, 18.68], [-3.57, 5.28, 18.48], [-1.5, 1.19, 31.76], [-1.5, 3.85, 31.76], [-10.36, 5.18, 30.61], [-13.19, 5.18, 30.61], [-11.77, 2.53, 30.57], [-0.48, 2.53, 29.56], [-9.37, 2.53, 29.56], [-11.77, 1.21, 28.11], [-11.77, 3.84, 28.12], [-9.48, 5.18, 28.13], [-0.36, 5.19, 28.13], [-9.35, 2.53, 26.65], [-0.5, 2.53, 26.65], [-11.77, 2.53, 25.72], [-13.16, 5.18, 25.63], [-10.39, 5.19, 25.63], [-1.5, 3.86, 24.53], [-1.5, 1.2, 24.54], [-10.39, 2.53, 23.45], [-13.17, 2.52, 23.42], [-11.79, 5.16, 23.35], [-0.49, 5.19, 22.4], [-9.39, 5.19, 22.43], [-11.77, 3.89, 20.89], [-11.78, 1.2, 20.96], [-9.52, 2.53, 20.95], [-0.35, 2.52, 20.9], [-9.25, 5.1, 19.4], [-0.53, 5.18, 19.41], [-11.77, 0.0, 18.57], [-13.13, 2.56, 18.39], [-10.23, 2.5, 18.36]], "relaxed_positions_A": [[-9.42, 1.62, 6.64], [-7.71, 0.12, 7.19], [-7.7, 2.71, 7.76], [-9.42, 4.29, 8.29], [-7.7, 1.05, 9.39], [-9.42, 2.65, 9.96], [-9.42, 5.28, 10.61], [-7.71, 3.68, 11.25], [-9.48, 1.64, 12.22], [-7.72, 0.05, 12.82], [-7.73, 2.68, 13.44], [-9.42, 4.29, 14.02], [-7.76, 1.01, 15.04], [-9.4, 2.69, 15.7], [-8.26, 1.06, 17.33], [-7.67, 3.48, 17.12], [-5.99, 1.62, 6.64], [-4.28, 0.12, 7.19], [-4.28, 2.71, 7.76], [-5.99, 4.29, 8.29], [-4.28, 1.05, 9.39], [-5.99, 2.65, 9.96], [-5.99, 5.28, 10.61], [-4.28, 3.68, 11.25], [-5.95, 1.65, 12.25], [-4.26, 0.03, 12.84], [-4.18, 2.66, 13.47], [-5.98, 4.26, 14.0], [-4.11, 0.99, 15.23], [-6.01, 2.55, 15.52], [-6.0, 5.24, 16.19], [-4.31, 3.65, 16.7], [-2.56, 1.62, 6.64], [-0.85, 0.12, 7.19], [-0.85, 2.71, 7.76], [-2.57, 4.29, 8.29], [-0.85, 1.05, 9.39], [-2.57, 2.65, 9.96], [-2.57, 5.28, 10.61], [-0.86, 3.68, 11.25], [-2.47, 1.59, 12.26], [-0.71, -0.01, 12.89], [-0.83, 2.69, 13.5], [-2.49, 4.38, 14.07], [-0.27, 1.85, 15.61], [-2.54, 2.67, 15.56], [-1.58, 1.25, 17.46], [-1.52, 4.04, 17.18], [-12.84, 1.62, 6.64], [-11.13, 0.12, 7.19], [-11.13, 2.71, 7.76], [-12.84, 4.29, 8.29], [-11.13, 1.05, 9.39], [-12.85, 2.65, 9.96], [-12.84, 5.28, 10.61], [-11.13, 3.68, 11.25], [-12.84, 1.67, 12.24], [-11.23, 0.02, 12.95], [-11.13, 2.71, 13.54], [-12.89, 4.26, 14.44], [-11.11, 1.02, 15.25], [-11.89, 2.97, 16.24], [-13.11, 5.24, 16.67], [-10.05, 4.71, 16.79], [-8.37, 3.84, 31.82], [-8.37, 1.19, 31.83], [-3.53, 2.52, 30.67], [-6.37, 2.51, 30.67], [-4.95, 5.18, 30.63], [-7.36, 5.18, 29.62], [-2.54, 5.17, 29.62], [-4.95, 3.86, 28.18], [-4.95, 1.18, 28.18], [-2.66, 2.52, 28.19], [-7.24, 2.52, 28.19], [-2.53, 5.18, 26.71], [-7.37, 5.18, 26.71], [-4.95, 5.18, 25.78], [-6.34, 2.52, 25.69], [-3.56, 2.53, 25.69], [-8.37, 1.19, 24.6], [-8.38, 3.85, 24.6], [-3.54, 5.19, 23.51], [-6.34, 5.18, 23.53], [-4.94, 2.58, 23.43], [-7.38, 2.51, 22.49], [-2.51, 2.53, 22.45], [-4.95, 1.2, 21.12], [-4.93, 3.85, 21.05], [-2.66, 5.22, 21.0], [-7.25, 5.16, 21.07], [-2.48, 2.66, 19.46], [-7.42, 2.52, 19.58], [-4.99, 2.36, 18.74], [-6.34, 5.2, 18.67], [-3.58, 5.34, 18.56], [-1.52, 1.19, 31.82], [-1.52, 3.84, 31.83], [-10.38, 5.17, 30.67], [-13.22, 5.17, 30.67], [-11.8, 2.52, 30.63], [-0.51, 2.52, 29.62], [-9.39, 2.52, 29.62], [-11.8, 1.21, 28.18], [-11.8, 3.83, 28.18], [-9.51, 5.18, 28.19], [-0.39, 5.18, 28.19], [-9.38, 2.52, 26.71], [-0.52, 2.53, 26.71], [-11.8, 2.52, 25.78], [-13.19, 5.18, 25.69], [-10.41, 5.18, 25.69], [-1.52, 3.85, 24.6], [-1.52, 1.19, 24.6], [-10.41, 2.51, 23.49], [-13.2, 2.52, 23.47], [-11.81, 5.14, 23.4], [-0.52, 5.19, 22.45], [-9.4, 5.18, 22.47], [-11.79, 3.87, 20.97], [-11.81, 1.18, 21.02], [-9.54, 2.49, 20.98], [-0.37, 2.52, 20.93], [-9.26, 5.05, 19.42], [-0.59, 5.15, 19.43], [-11.81, -0.04, 18.67], [-13.17, 2.53, 18.42], [-10.28, 2.48, 18.41]], "largest_force_eV_per_A": 0.043}, "notes_on_the_results": {"warnings": ["The joined cell has rearranged, moving an atom of Ni in NiGe by 1.9 Å, and another search could end elsewhere."]}, "run_times": ["structure search with the learned potential PET-MAD and D3 (128 atoms): 309 s on 16 vCPUs (AMD EPYC).", "r²SCAN+rVV10 relaxation of a slab in our DFT code, 7 runs (64 to 128 atoms): 135 to 582 s each on 16 vCPUs (AMD EPYC).", "r²SCAN+rVV10 single point of a slab in our DFT code, 7 runs (64 to 128 atoms): 37 to 272 s each on 16 vCPUs (AMD EPYC)."]}